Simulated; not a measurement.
{"formula": "BiGaTe", "space_group": "Cm", "property": "point defect", "of": {"defect": "Te vacancy", "site": ["Te", "2a", 0.7798, 0, 0.2101]}, "method": {"name": "DD-RSH-CAM supercell at one k-point, with the atoms held where r²SCAN+rVV10 left them after a search in PBEsol, and corrected for its size", "program": "VASP 6.6.1, with our DFT code for the band gap and the permittivities, and pydefect 0.10.1 for the correction", "known_error": "Seven anion vacancies' levels were 0.2 eV from measured ones on average."}, "notes": ["Charges from +2 to −4 were calculated, in a supercell of 48 atoms whose images lie 10.8 Å apart. There, at one mean-value k-point, away from Γ, VASP relaxed 23 defect structures with PBEsol, and then, with r²SCAN+rVV10, the best at each charge that the defect held. A relaxation stops, often at its first step in the second functional, once it is predicted to gain under 4 meV more in the first or 8 meV in the second, and that gain is counted. One that runs out of steps may have up to 50 meV left. The size correction (after Kumagai and Oba) uses a static permittivity of 9.5 to 13.8 by axis. Of two sites it is on the one that is lowest at a charge of 0, by 0.10 eV in PBEsol. Its other charges were started only there, and on another site its levels may differ.", "Only the nearest neighbours are listed, so longer bonds may be left out.", "The remaining notes are on the crystal's structure and ground state.", "The ground state's two gaps alone don't show whether spin–orbit coupling has inverted the bands.", "Without spin–orbit coupling, the gap in r²SCAN+rVV10 of a compound of Pb, Bi or Po can be far wider than the real one, as it is in PbTe and Bi₂Te₃.", "With spin–orbit coupling a gap in r²SCAN+rVV10 is usually too narrow, unless the bands are inverted, so it needn't be nearer the real one than the gap without."], "caution": "Some of these results are doubtful; see the notes after them.", "values": {"host_band_gap_eV": 1.6, "stable_charges": [2, 0, -1, -2], "transition_levels": [{"charges": "+2/0", "above_valence_band_eV": 0.22, "below_conduction_band_eV": 1.39}, {"charges": "0/-1", "above_valence_band_eV": 1.03, "below_conduction_band_eV": 0.57}, {"charges": "-1/-2", "above_valence_band_eV": 1.43, "below_conduction_band_eV": 0.18}]}, "structure": {"cell": {"a": 16.307, "b": 4.151, "c": 6.856, "beta": 115.49}, "sites": [["Bi", "2a", 0, 0, 0], ["Bi", "2a", 0.4931, 0, 0.678], ["Ga", "2a", 0.1836, 0, 0.2512], ["Ga", "2a", 0.674, 0, 0.7872], ["Te", "2a", 0.2502, 0, 0.6809], ["Te", "2a", 0.7798, 0, 0.2101]], "relaxed_in": "r²SCAN+rVV10", "starting_structure": "a calculated one from the Alexandria database"}, "ground_state": {"method": "r²SCAN+rVV10", "program": "our DFT code", "energy_above_hull_meV_per_atom": 52, "magnetic_order": "none"}, "notes_on_the_results": {"notes": ["VASP then ran DD-RSH-CAM on five of the defect's structures and on the perfect cell, with the atoms held. Those are the states that were stable in r²SCAN or might become so, and the hybrid hasn't tested any other charge. The valence-band top is the perfect cell's highest level, moved by r²SCAN's step from its k-point to the true top, and the gap of 1.6 eV is DD-RSH-CAM's by our DFT code. These values leave out spin–orbit coupling, which narrows the ground state's gap by 0.59 eV. DD-RSH-CAM's share of exact exchange falls from 100% at short range to 10% at long range, which is the inverse of the crystal's electronic permittivity, and is half way between at 0.4 Å.", "As the Fermi level rises through the gap, the defect's charge goes from +2 to 0, then −1, then −2. (+2/0) lies 0.22 eV above the valence-band top and 1.39 eV below the conduction-band bottom. It takes more than one electron at once (negative U), and there the charge +1 lies 0.29 eV higher. (0/−1) lies 1.03 eV above the valence-band top and 0.57 eV below the conduction-band bottom. (−1/−2) lies 1.43 eV above the valence-band top and 0.18 eV below the conduction-band bottom.", "Counting from the valence-band top, the study from r²SCAN+rVV10's energies, in HSE06's gap of 1.5 eV, has (+2/0) at 0.08 eV; (0/−1) at 0.84 eV; (−1/−2) at 1.19 eV. That puts (+2/0) 1.42 eV, (0/−1) 0.66 eV and (−1/−2) 0.30 eV below HSE06's conduction-band bottom.", "At a charge of 0, its 3 nearest Ga (at first 2.66 to 2.69 Å away) move by 0.1 to 0.6 Å inwards. At a charge of −1, with one unpaired electron and 70% of the atoms' spin on two Bi and two Ga, its 3 nearest Ga (at first 2.66 to 2.69 Å away) move by 0.2 to 0.7 Å inwards. At a charge of −2, one Ga atom nearby moves 1.2 Å towards the site, and then has 2 Ga at 2.54 Å and 1 Bi at 2.77 Å. At a charge of +2, its 3 nearest Ga (at first 2.66 to 2.69 Å away) move by 0.4 to 0.7 Å outwards.", "That near the valence-band top, and at so high a charge, (+2/0) may not lie in the gap at all, given the error of the correction for the cell's size. That near the conduction-band bottom, and at so high a charge, (−1/−2) may not lie in the gap at all, given the error of the correction for the cell's size."]}, "run_times": {"this_property": ["Our DFT code, r²SCAN DFPT permittivity and Born charges with their ground state (6 atoms, 135 k-points, 525-point k-mesh for the density and further k-points of its own for the field's response): 2.4 min on 16 vCPUs (Intel Xeon).", "Our DFT code, RPA@r²SCAN dielectric matrix at one q-point with its ground state (6 atoms, 4 k-points, 874 empty bands, 150 eV screening cutoff): 14 s on 16 vCPUs (AMD EPYC).", "Our DFT code, DD-RSH-CAM single point (6 atoms, 80 k-points): 2.9 min on 16 vCPUs (Intel Xeon).", "Our DFT code, DD-RSH-CAM's screened stand-in single point with band energies (6 atoms, 80 k-points, bands at 5 k-points): 3.7 min on 16 vCPUs (Intel Xeon).", "Our DFT code, r²SCAN single point, 2 runs (6 atoms): 8 s (48 k-points) and 18 s (200 k-points) on 4 vCPUs (AMD EPYC).", "Our DFT code, r²SCAN single point with band energies, 5 runs (6 atoms): from 10 s (48 k-points, bands at 11 k-points) to 24 s (135 k-points, bands at 4 k-points) on 4 vCPUs, summing to 90 s.", "Our DFT code, HSE06 single point with band energies (6 atoms, 80 k-points, bands at 5 k-points): 3.4 min on 16 vCPUs (Intel Xeon).", "Our DFT code, r²SCAN DFPT Γ-point phonons, permittivity and Born charges with their ground state (6 atoms, 135 k-points, 525-point k-mesh for the density and further k-points of its own for the field's response): 2.6 min on 16 vCPUs (Intel Xeon).", "pydefect, finite-size charge corrections, 28 runs: 2 s each on 4 vCPUs (Intel Xeon), summing to 56 s.", "Its runs, timed or not, include those on the perfect crystal, and the semilocal search for the defect's structures."]}}